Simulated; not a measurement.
{"formula": "Mg4ZnO5", "space_group": "C2/m", "property": "point defect", "of": {"defect": "Mg vacancy", "site": ["Mg", "4i", 0.2017, 0, 0.7996]}, "method": {"name": "HSE06 supercell at one k-point, with the atoms held where r²SCAN left them after a search in PBEsol, and corrected for its size", "program": "VASP 6.6.1, with our DFT code for the band gap and the permittivities, and pydefect 0.10.1 for the correction", "known_error": "This sort of defect wasn't checked systematically, but donors' levels deeper than 0.1 eV were 0.3 eV from measured ones on average, and anion vacancies' 0.5 eV; it binds localised holes less deeply than our study in r²SCAN, by up to 2 eV in the widest gaps."}, "notes": ["At a charge of 0 or above, the vacancy's holes can bond the anions around it in many ways. So further starting structures brought those anions together, or moved one towards the empty site. The most promising new structures, if any, were also relaxed in r²SCAN, and count where it finds them clearly lower. A still lower one isn't ruled out.", "Only the nearest neighbours are listed, so longer bonds may be left out.", "The remaining notes are on the crystal's structure and ground state.", "The gap in r²SCAN is typically 20 to 30% too narrow, by our tests."], "caution": "Some of these results are doubtful; see the notes after them.", "values": {"host_band_gap_eV": 5.4, "stable_charges": [2, -1, -2], "transition_levels": [{"charges": "+2/-1", "above_valence_band_eV": 0.51, "below_conduction_band_eV": 4.89}, {"charges": "-1/-2", "above_valence_band_eV": 0.96, "below_conduction_band_eV": 4.44}]}, "structure": {"cell": {"a": 9.89, "b": 2.984, "c": 7.304, "beta": 119.53}, "sites": [["Mg", "4i", 0.2017, 0, 0.7996], ["Mg", "4i", 0.4016, 0, 0.602], ["Zn", "2a", 0, 0, 0], ["O", "2c", 0, 0, 0.5], ["O", "4i", 0.2013, 0, 0.303], ["O", "4i", 0.3974, 0, 0.1022]], "relaxed_in": "r²SCAN", "starting_structure": "a calculated one from the Alexandria database"}, "ground_state": {"method": "r²SCAN", "program": "our DFT code", "energy_above_hull_meV_per_atom": 18, "magnetic_order": "none"}, "notes_on_the_results": {"notes": ["Charges from +2 to −2 were calculated, in a supercell of 100 atoms whose images lie 9.9 Å apart. There, at one mean-value k-point, away from Γ, VASP relaxed 38 defect structures with PBEsol, and then, with r²SCAN, the best at each charge that the defect held. A relaxation stops, often at its first step in the second functional, once it is predicted to gain under 4 meV more in the first or 8 meV in the second, and that gain is counted. One that runs out of steps may have up to 50 meV left. The size correction (after Kumagai and Oba) uses a static permittivity of 11.5 to 12.3 by axis. Of two sites it is on the one that is lowest at a charge of −2, by 0.09 eV in PBEsol. Its other charges were started only there, and on another site its levels may differ.", "VASP then ran HSE06 on four of the defect's structures and on the perfect cell, with the atoms held. Those are the states that were stable in r²SCAN or might become so, and the hybrid hasn't tested any other charge. The valence-band top is the perfect cell's highest level, moved by r²SCAN's step from its k-point to the true top, and the gap of 5.4 eV is HSE06's by our DFT code.", "As the Fermi level rises through the gap, the defect's charge goes from +2 to −1, then −2. (+2/−1) lies 0.51 eV above the valence-band top and 4.89 eV below the conduction-band bottom. It takes more than one electron at once (negative U), and there the charge +1 lies at most 1.02 eV higher (as −1 with free holes) and 0 lies 0.50 eV higher. (−1/−2) lies 0.96 eV above the valence-band top and 4.44 eV below the conduction-band bottom.", "Counting from the valence-band top, the study from r²SCAN's energies, in the same gap, has (+2/−1) unsettled at 0.30 eV; (−1/−2) at 1.65 eV. That study's energy at a charge of −1 isn't plain r²SCAN's, whose self-interaction tends to spread a carrier. The trapped hole's energy is taken from its orbital, as calculated in the same structure without that carrier. Not all of that study's levels are settled.", "At a charge of −2, its 6 nearest O (at first 2.10 Å away) move about 0.15 Å outwards. At a charge of −1, with one unpaired electron and 46% of the atoms' spin on one O, its 6 nearest O (at first 2.10 Å away) move about 0.15 Å outwards. At a charge of +2, one O atom nearby moves 1.7 Å, into the empty site, and then has 2 O at 1.50 Å.", "At a charge of +2, HSE06 leaves a force of 1.3 eV/Å, net of any in the perfect cell, on an atom, so that state might gain up to some tenths of an eV by relaxing. With self-interaction taken out, the study in r²SCAN traps a hole 1.65 eV from the valence-band top, at a charge of −1. Methods can differ by half an eV or more on such a carrier, even on one structure.", "HSE06 often makes so wide a gap too narrow, by a few tenths of an eV or, in the widest, by over 2 eV, so levels may lie further from one edge or both than is given, and one just inside the true gap may be missed."]}, "run_times": {"this_property": ["Our DFT code, r²SCAN single point (10 atoms, 108 k-points): 5 s on 4 vCPUs (Intel Xeon 6975P-C).", "Our DFT code, HSE06 single point with band energies (10 atoms, 81 k-points, bands at 4 k-points): 25 s on 16 vCPUs (AMD EPYC).", "Our DFT code, r²SCAN single point with band energies (10 atoms, 225 k-points, bands at 4 k-points): 6 s on 4 vCPUs (AMD EPYC 9R45).", "Our DFT code, r²SCAN DFPT Γ-point phonons, permittivity and Born charges with their ground state (10 atoms, 108 k-points, further k-points of its own for the field's response): 68 s on 4 vCPUs (Intel Xeon Platinum 8488C).", "pydefect, finite-size charge corrections, 33 runs: 2 to 5 s each on 4 vCPUs, summing to 77 s.", "Its runs, timed or not, include those on the perfect crystal, and the semilocal search for the defect's structures."]}}